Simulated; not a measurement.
{"formula": "Ca6SnO8", "space_group": "Fm-3m", "property": "point defect", "of": {"defect": "interstitial H"}, "method": {"name": "HSE06 supercell at one k-point, with the atoms held where r²SCAN left them after a search in PBEsol, and corrected for its size", "program": "VASP 6.6.1, with our DFT code for the band gap and the permittivities, and pydefect 0.10.1 for the correction", "known_error": "This sort of defect wasn't checked systematically, but donors' levels deeper than 0.1 eV were 0.3 eV from measured ones on average, and anion vacancies' 0.5 eV."}, "notes": ["Charges from +1 to −1 were calculated, in a supercell of 60 atoms whose images lie 9.5 Å apart. There, at one mean-value k-point, away from Γ, VASP relaxed eleven defect structures with PBEsol, and then, with r²SCAN, the best at each charge that the defect held. A relaxation stops, often at its first step in the second functional, once it is predicted to gain under 4 meV more in the first or 8 meV in the second, and that gain is counted. One that runs out of steps may have up to 50 meV left. The size correction (after Kumagai and Oba) uses a static permittivity of 11.1.", "VASP then ran HSE06 on four of the defect's structures and on the perfect cell, with the atoms held. Those are the states that were stable in r²SCAN or might become so, and the hybrid hasn't tested any other charge. The valence-band top is the perfect cell's highest level, moved by r²SCAN's step from its k-point to the true top, and the gap of 4.9 eV is HSE06's by our DFT code. These values leave out spin–orbit coupling, which hardly changes the ground state's gap.", "Only its likeliest places were calculated, so a lower one may have been missed. Only the nearest neighbours are listed, so longer bonds may be left out.", "The remaining notes are on the crystal's structure and ground state.", "The gap in r²SCAN is typically 20 to 30% too narrow, by our tests."], "caution": "Some of these results are doubtful; see the notes after them.", "structure": {"cell": {"a": 9.521}, "sites": [["Ca", "24d", 0, 0.25, 0.25], ["Sn", "4a", 0, 0, 0], ["O", "8c", 0.25, 0.25, 0.25], ["O", "24e", 0.2208, 0, 0]], "relaxed_in": "r²SCAN", "starting_structure": "a calculated one, made by putting other elements into a structure from the Materials Project or the Crystallography Open Database and relaxing it with the learned potential PET-OMat"}, "values": {"host_band_gap_eV": 4.9, "stable_charges": [1, -1], "transition_levels": [{"charges": "+1/-1", "above_valence_band_eV": 4.04, "below_conduction_band_eV": 0.87}]}, "ground_state": {"method": "r²SCAN", "program": "our DFT code", "energy_above_hull_meV_per_atom": 14, "magnetic_order": "none"}, "notes_on_the_results": {"notes": ["As the Fermi level rises through the gap, the defect's charge goes from +1 to −1. (+1/−1) lies 4.04 eV above the valence-band top and 0.87 eV below the conduction-band bottom. It takes more than one electron at once (negative U), and there the charge 0 lies 0.15 eV higher.", "Counting from the valence-band top, the study from r²SCAN's energies, in the same gap, has (+1/−1) at 3.94 eV.", "At a charge of +1, it has 1 O at 0.96 Å. At a charge of −1, it has 1 O at 0.97 Å, and one O atom has moved 1.1 Å towards it.", "In r²SCAN the lowest state at a charge of −1 came from the proton's own structure, and lies 0.48 eV below the best from the other starting structures. From +1 to that state the H stays bonded to O, and one Sn–O bond lengthens from 2.05 to 2.34 Å.", "HSE06 often makes so wide a gap too narrow, by a few tenths of an eV or, in the widest, by over 2 eV, so levels may lie further from one edge or both than is given, and one just inside the true gap may be missed."]}, "run_times": {"this_property": ["Our DFT code, r²SCAN single point (15 atoms, 4×4×4 k-mesh): 5 s on 4 vCPUs (Intel Xeon).", "Our DFT code, HSE06 single point with band energies (15 atoms, 3×3×3 k-mesh, bands at 1 k-point): 18 s on 16 vCPUs (AMD EPYC).", "Our DFT code, r²SCAN single point with band energies (15 atoms, 5×5×5 k-mesh, bands at 4 k-points): 10 s on 4 vCPUs (AMD EPYC).", "Our DFT code, r²SCAN DFPT Γ-point phonons, permittivity and Born charges with their ground state (15 atoms, 4×4×4 k-mesh, further k-points of its own for the field's response): 35 s on 16 vCPUs (Intel Xeon).", "pydefect, finite-size charge corrections, 15 runs: 2 to 3 s each on 4 vCPUs (AMD EPYC), summing to 43 s.", "Its runs, timed or not, include those on the perfect crystal, and the semilocal search for the defect's structures."]}}